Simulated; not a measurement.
{"what": "Modifying a surface, as before an etch: added HCl, on Si(100)-(2×1), with one H on each dimer atom", "coverage": "4 HCl molecules in the cell, which is 3.4 per nm², or 1/2 for each (1×1) cell of the unreconstructed face", "series": "The coverage changes, through 1, 2, 3, 4 and 6 in the cell.", "method": "Plane-wave PAW DFT in our DFT code, with a smooth cutoff centred on 570 eV, a Γ-centred 3×3 mesh, a dipole correction, and Gaussian smearing of 0.02 eV, extrapolated to zero. Slabs and gases were relaxed in r²SCAN+rVV10. RPBE, rev-vdW-DF2 and HSE06 are single points on the r²SCAN+rVV10 structures and lattice, and of those only rev-vdW-DF2 has dispersion. The cell keeps the untreated lattice, so a modified layer can be strained. Energies have no zero-point, thermal or spin–orbit terms, and none is a barrier. Each slab's energy had a search for lower electronic states, spin-polarised ones included (a lighter one in HSE06). Each gas is the lowest of a few shapes, in each functional's own lowest spin, which needn't be the measured ground state.", "starting_surface": "H₂₄Si₅₆, over 118.2 Å². The slab was cut from the bulk crystal, with 7 atomic layers and an H-capped back. The lowest 2 layers and their H are held. This is the flat monohydride, whereas a wafer that was last cleaned in HF is rougher and richer in H.", "search": "Basin hopping with short anneals, on the learned potentials PET-MAD-XS and PET-MAD-S (1.6), which have no spin, tried 10,032 structures, with the added atoms on the surface, in its bonds and beneath it. From the lowest, 200 more were tried on another learned potential. The lowest structures on like materials, at a lower coverage (repeated at other sites) and with other added elements were also tried here, first on a learned potential. The surface's own atoms could move, but none was added or lost. A structure didn't count if a molecule had come off (but for a hydride that hydrogen bonds hold), if two like added atoms had bonded, if one lay among the held atoms, or if it stood over 6 Å above the starting top. DFT calculated 20 of them and relaxed 16, with PET-MAD-S choosing the optimiser's steps. The lowest in this cell needn't be the real surface's form, nor one that it can reach.", "known_errors": "This kind's check against measurements passed for structures, and missed for energies and levels. In r²SCAN+rVV10, 25 bond lengths of adatoms on metals, Si and Ge were off by a mean 1.3% (0.03 Å), and the commonest site was right in all 30 layers, though for I on Ni(100) the lowest structure was a rebuilt one, and not the measured overlayer. It overbound H, O, Cl and I on metals by a mean 12% of the bond to the free atom (0.41 eV in 14 cases, against a mark of 8%), and by 28% in the four with a halogen. On those 14, rev-vdW-DF2 erred by 12% and RPBE by 5%. They take the lowest calculated coverage, which can be below the measured one. In r²SCAN+rVV10, eight changes of a work function, ionisation energy or electron affinity were off by a mean 38% (0.51 eV, against a mark of 25%), and 11 of 12 measured signs were right. The largest error was 87% (2.6 eV), for O on diamond, where the search found a rebuilt layer that the real surface needn't have. No binding energy was checked on a semiconductor. Against nine measured enthalpies of reactions among main-group gases, the bare electronic energies were off by a mean 2% (0.16 eV) in r²SCAN+rVV10, 8% in RPBE, 5% in rev-vdW-DF2 and 2% in HSE06. Against four of tungsten's fluorides, which also lack spin–orbit coupling, r²SCAN+rVV10 overbound by a mean 7% (0.9 eV). Removal energies haven't been checked against measurements, and aren't etch rates. They can jump by several eV between coverages, with how well the hole heals. Of about 1,600 whose remaining atoms another calculation also reached, a fifth were over 10% lower with the rest in its lowest known form. RPBE's removal energies can be far below the others'. In one test each on Si, TiN and HfO₂, relaxing the slabs in RPBE at its own volume raised them by 1, 5 and 19% (up to 0.65 eV), which closed under a fifth of that difference. A second search, twice as hard and from another seed, ended over 0.05 eV a cell above or below the first in 3 of 78 plain overlayers, and in 33 of 76 rebuilt layers. Those 33 differed by a median 3% of the mean reaction energy (0.04 eV), and four by over 10%. On the same structures and one k-point, VASP differed from our DFT code by a mean 0.7% in both 173 reaction energies (0.01 eV) and 100 removal energies (0.03 eV). Lower structures can still have been missed. A rebuilt layer's shift of levels depends on the structure that its search ended in, which all the methods share. In 76 such layers a second search moved it by a mean 22% (0.24 eV) in r²SCAN+rVV10, and by up to 2 eV, with a change of sign. It moved 78 plain overlayers' shifts by a mean 4%, and seven of those by 0.05 to 0.5 eV.", "lowest_structure_in_r²SCAN+rVV10": "Back bonds broken in the cell: 4. Added atoms that lie beneath a neighbour: 0. Atoms other than H, N, O, S and halogens that lie over 1.2 Å from the starting places that they best match: 1 Si (up to 4.2 Å; 1 lifted by over 1.5 Å, and at most 2.3). Still whole: 0 of the 4 HCl.", "reaction_energies_eV (negative is downhill)": [{"reaction": "HCl(g) → HCl(surface, split or whole)", "mean_from_the_starting_surface": {"r²SCAN+rVV10": -0.96, "RPBE": -0.46, "rev-vdW-DF2": -0.89, "HSE06": -0.7}, "methods_on_its_sign": "they agree", "mean_from_3_to_4_in_the_cell": {"r²SCAN+rVV10": -0.86, "RPBE": -0.23, "rev-vdW-DF2": -0.76, "HSE06": -0.58}}], "taking_off_an_atom": {"about": "The energy to take one atom of the surface into the gas, alone or with ligands from within 5 Å. PET-MAD-S ranked up to 12 unlike atoms that have enough within that reach, mostly with only their own and the nearest others, and DFT relaxed what the easiest of those left behind. That had no further search, so each value is an upper bound on its reaction's energy in this cell. A lone atom was taken from a modified site. Bonds and moves are net changes, since a like atom can drop into the hole. Only these products were tried.", "from_this_surface": [{"leaves_as": "SiCl₃(g)", "its_unpaired_electrons_in_r²SCAN+rVV10": 1, "energy_eV": {"r²SCAN+rVV10": 2.96, "RPBE": 2.1, "rev-vdW-DF2": 2.98, "HSE06": 2.63}, "methods_on_the_sign": "they agree", "bonds_cut": {"Si–Si": 1}, "its_ligands": "It had 3 of its 3 ligands already.", "atoms_tried": 2, "largest_move_of_the_rest_Å": 1.63}, {"leaves_as": "SiCl₂(g)", "its_unpaired_electrons_in_r²SCAN+rVV10": 0, "energy_eV": {"r²SCAN+rVV10": 2.11, "RPBE": 1.2, "rev-vdW-DF2": 1.78, "HSE06": 1.67}, "methods_on_the_sign": "they agree", "bonds_cut": {"Si–Cl": 1, "Si–Si": 1}, "net_bonds_gained_by_the_rest": {"Si–Cl": 1}, "its_ligands": "It had 2 of its 2 ligands already.", "atoms_tried": 6, "largest_move_of_the_rest_Å": 2.08}], "from_the_starting_surface": [{"leaves_as": "SiH(g)", "its_unpaired_electrons_in_r²SCAN+rVV10": 1, "energy_eV": {"r²SCAN+rVV10": 6.92, "RPBE": 6.04, "rev-vdW-DF2": 6.48, "HSE06": 6.86}, "methods_on_the_sign": "they agree", "bonds_cut": {"Si–Si": 3}, "its_ligands": "It had 1 of its 1 ligand already.", "atoms_tried": 3, "largest_move_of_the_rest_Å": 1.04, "with_the_rest_in_its_lowest_known_form": {"about": "Another calculation reached a lower structure of the remaining atoms, by taking SiI off the surface with H replaced by I (1 in the cell). Getting there from this one may take several hops, which weren't calculated.", "energy_eV": {"r²SCAN+rVV10": 6.76, "RPBE": 5.9, "rev-vdW-DF2": 6.31, "HSE06": 6.73}}}]}, "the_modified_layer": {"about": "All in r²SCAN+rVV10, as means over each group. For the surface's own atoms, two numbers are the values before and after the modification. Bonds are judged by distance. A back bond joins two of the starting surface's atoms, other than H and terminal groups, and counts as broken once it's 25% longer or another atom has gone into it. ICOHP (more negative for a stronger covalent bond, and not a bond energy) and the bond order ICOBI come from our DFT code's own, still provisional projection, and compare only between bonds of the same elements. Bader's charges are left out where their basins are in doubt. Löwdin's depend on the projection, and show only trends.", "added_atoms": [{"atoms": "4 Cl, bonded to 1 Si", "height_over_those_Å": 0.88, "Bader_charge_e": -0.77, "Löwdin_charge_e": -0.22, "Cl–Si": {"length_Å": 2.057, "ICOHP_eV": -7.18, "ICOBI": 0.88}}, {"atoms": "4 H, bonded to 1 Si", "height_over_those_Å": 0.58, "Bader_charge_e": -0.67, "Löwdin_charge_e": -0.07, "H–Si": {"length_Å": 1.487, "ICOHP_eV": -6.05, "ICOBI": 0.92}}], "lowest_and_highest_added_atom_over_the_starting_top_Å": [-1.71, 2.11], "mean_distance_to_the_nearest_like_added_atom_Å": {"Cl": 3.79, "H": 3.71}, "the_surface's_atoms": [{"atoms": "1 Si, bonded to 1 Cl of the added atoms", "rise_Å": 0.08, "Bader_charge_e": [0.68, 1.27], "change_of_Löwdin_charge_e": 0.35, "back_bonds_an_atom": {"before": 3.0, "kept": 2.0, "broken": 1.0}, "kept_back_bonds": {"to": "Si", "length_Å": [2.356, 2.341], "ICOHP_eV": [-5.49, -5.59], "ICOBI": [0.941, 0.919]}}, {"atoms": "1 lifted Si, bonded to 3 Cl of the added atoms", "rise_Å": 2.31, "Bader_charge_e": [0.68, 1.88], "change_of_Löwdin_charge_e": 0.77, "back_bonds_an_atom": {"before": 3.0, "kept": 1.0, "broken": 2.0}, "kept_back_bonds": {"to": "Si", "length_Å": [2.408, 2.349], "ICOHP_eV": [-5.06, -5.55], "ICOBI": [0.921, 0.864]}}, {"atoms": "4 Si, bonded to 1 H of the added atoms", "rise_Å": 0.08, "Bader_charge_e": [0.51, 1.21], "change_of_Löwdin_charge_e": 0.12, "back_bonds_an_atom": {"before": 3.2, "kept": 2.2, "broken": 1.0}, "kept_back_bonds": {"to": "Si", "length_Å": [2.358, 2.335], "ICOHP_eV": [-5.47, -5.61], "ICOBI": [0.936, 0.951]}}], "broken_back_bonds_in_the_cell": 4}, "levels_eV": {"about": "The edges are the highest filled and lowest empty levels on the mesh, from the vacuum over the top face. The whole slab's are often states of its untreated back. They are a thin slab's, which may be surface states, and aren't the bulk's ionisation energy or electron affinity.", "edges": {"r²SCAN+rVV10": {"before": {"whole_slab": [-5.22, -3.77]}, "after": {"whole_slab": [-5.74, -4.15]}}, "HSE06": {"before": {"whole_slab": [-5.46, -3.59]}, "after": {"whole_slab": [-6.03, -3.99]}}}, "rise_of_the_vacuum_level_over_the_held_atoms'_potential": {"r²SCAN+rVV10": 0.5, "RPBE": 0.49, "rev-vdW-DF2": 0.49, "HSE06": 0.54}}, "other_structures": {"others_that_r²SCAN+rVV10_relaxed_to_within_0.01_to_0.2_eV_a_cell": 4}, "structure": {"about": "Relaxed in r²SCAN+rVV10, in Cartesian Å, and without its 48 deepest atoms.", "cell": [[10.872, 0.0, 0.0], [0.0, 10.872, 0.0], [0.0, 0.0, 30.0]], "added": ["Cl 6.18 7.06 14.45", "Cl 5.63 10.26 13.81", "Cl 3.14 8.10 13.69", "Cl 9.81 3.84 12.36", "H 7.08 1.15 11.65", "H 1.14 7.06 11.63", "H 3.98 9.71 11.28", "H 8.78 6.03 10.63"], "others": ["Si 5.13 8.36 13.25", "H 2.82 5.26 12.35", "H 5.25 2.82 12.34", "H 2.42 0.31 12.32", "H 8.73 10.35 12.21", "H 10.37 8.73 12.21", "H 0.89 1.81 11.87", "H 6.78 6.85 11.26", "Si 8.03 0.15 11.09", "Si 0.18 8.06 11.08", "Si 5.71 7.87 11.03", "Si 0.04 2.69 11.02", "Si 2.91 10.71 11.01", "Si 3.20 4.91 10.95", "Si 4.88 3.18 10.95", "H 7.48 4.80 10.68", "Si 6.79 9.54 9.76", "Si 4.10 6.73 9.75", "Si 1.37 9.52 9.73", "Si 9.49 1.36 9.72", "Si 9.58 6.87 9.71", "Si 6.67 4.04 9.71", "Si 1.40 4.06 9.70", "Si 4.01 1.41 9.70", "Si 2.73 8.13 8.40", "Si 5.43 0.03 8.40", "Si 8.11 2.72 8.39", "Si 8.16 8.19 8.38", "Si 0.02 5.45 8.38", "Si 10.87 0.00 8.37", "Si 5.46 5.47 8.30", "Si 2.66 2.69 8.28"]}, "run_times": ["r²SCAN+rVV10 relaxation of the starting surface in our DFT code, with other functionals' single points (80 atoms): 309 s on 16 vCPUs (AMD EPYC).", "r²SCAN+rVV10 relaxations of a gas in our DFT code, with other functionals' single points, 4 runs (2 to 4 atoms): 291 to 682 s each on 8 vCPUs (AMD EPYC).", "relaxations with the treatment undone, on the learned potential PET-MAD-S (1.6): 27 s on 16 vCPUs (AMD EPYC).", "r²SCAN+rVV10 relaxations of the surfaces that products leave behind, in our DFT code, with other functionals' single points, 2 runs (78 to 84 atoms): 731 to 2,075 s each on 16 vCPUs (AMD EPYC).", "HSE06 single points in our DFT code, from r²SCAN+rVV10's states, 2 runs (80 to 88 atoms): 49 to 77 s each on one H200.", "a look for atoms to remove, on the learned potential PET-MAD-S (1.6), 2 runs: 27 to 54 s each on 16 vCPUs (AMD EPYC).", "basin hopping on the learned potentials PET-MAD-XS and PET-MAD-S (1.6), 2 runs (88 atoms): 1,075 to 1,534 s each on 16 vCPUs (AMD EPYC).", "random changes to structures, with no calculation: 5 s on 4 vCPUs (AMD EPYC).", "relaxations with a learned potential, and not DFT, 4 runs (88 atoms): 1 to 14 s each on one shared H100.", "r²SCAN+rVV10 relaxations of a coverage's candidates in our DFT code, with other functionals' single points (88 atoms): 1,446 s on 16 vCPUs (AMD EPYC)."]}